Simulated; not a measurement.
{"formula": "TaV2InC2", "space_group": "P6_3/mmc", "property": "orbital make-up of the electronic states", "method": {"name": "r²SCAN, with Löwdin's projections of the states", "program": "our DFT code", "known_error": "In our tests on 61 crystals, our DFT code and VASP agreed within 0.05 eV on a centre and 1 point on a share nine times in ten, but another choice of orbitals often changes a share by 10 to 60% of itself, and typically moves a centre by 0.1 eV, or by 0.3 for an early metal's d and 0.7 for a metal's p."}, "notes": ["Our DFT code projects the states on free atoms' orbitals, made orthogonal by Löwdin's method, and our own script averages over energy, so counts and shares are approximate.", "A shell's centre is the mean energy of the middle 80% of its filled states, over all its element's atoms, and its marks are the means around their 10% and 90% points. Its count includes its share of the bonds, so a formally empty shell has one too.", "Energies are from the Fermi level, and states are counted down to −17 eV. A shell may have gaps between its marks, so its centre is a mean and needn't be a level. Weight in a distant band can pull a mark far out, and the centre too.", "Densities of states are of both spins, and are converged to about 5%, except beside narrow peaks and in dips. Those at the Fermi level are averaged over about 0.1 eV, so beside a steep edge they take in its tail.", "The rest of the states lies in shells that aren't named, such as most elements' outer s, or in no orbital, as between the atoms. Most metals' empty p shells aren't projected on, so their neighbours' counts and shares take in part of that weight.", "These states are calculated without spin–orbit coupling, which would split In 5p and Ta 5d.", "The remaining notes are on the crystal's structure and ground state.", "r²SCAN can give a metal moments that are too large, or that the real one lacks, and can choose the wrong order."], "caution": "The crystal's structure or ground state is in some doubt; see the notes after the results.", "structure": {"cell": {"a": 3.062, "c": 18.781}, "sites": [["Ta", "2a", 0, 0, 0], ["V", "4f", "1/3", "2/3", 0.1257], ["In", "2b", 0, 0, 0.25], ["C", "4f", "1/3", "2/3", 0.5722]], "relaxed_in": "r²SCAN", "starting_structure": "a calculated one, made by putting other elements into a structure from the Materials Project or the Crystallography Open Database and relaxing it with the learned potential PET-OMat"}, "values": {"filled_shells": {"Ta 5d": {"electrons_per_atom": 3.8, "centre_eV": null, "lower_mark_eV": null, "upper_mark_eV": -1.2}, "V 3d": {"electrons_per_atom": 3.9, "centre_eV": -2.49, "lower_mark_eV": -6.2, "upper_mark_eV": -0.3}, "In 5s": {"electrons_per_atom": 1.1, "centre_eV": -6.05, "lower_mark_eV": -9.3, "upper_mark_eV": -2.6}, "In 5p": {"electrons_per_atom": 2.3, "centre_eV": -3.56, "lower_mark_eV": -8.0, "upper_mark_eV": -1.4}, "C 2p": {"electrons_per_atom": 3.3, "centre_eV": -4.75, "lower_mark_eV": -6.6, "upper_mark_eV": -3.1}}, "states_at_the_fermi_level_per_eV_per_atom": 0.47, "mean_states_per_eV_per_atom_in_ranges_from_the_fermi_level": {"−1.5 to 0 eV": 0.42, "−0.3 to 0 eV": 0.45, "0 to 0.3 eV": 0.55, "0 to 1.5 eV": 0.68}, "shares_at_the_fermi_level_percent": {"V 3d": 82, "Ta 5d": 7, "C 2p": 5, "In 5p": 3, "the rest": 2}, "states_at_the_fermi_level_per_eV_per_atom_of_its_element": {"Ta 5d": 0.21, "V 3d": 1.16, "In 5s": 0.006, "In 5p": 0.079, "C 2p": 0.077}}, "ground_state": {"method": "r²SCAN", "program": "our DFT code", "energy_above_hull_meV_per_atom": 8, "magnetic_order": "antiferromagnetic"}, "notes_on_the_results": {"notes": ["Part of Ta 5d lies far down, among the s bands, which pull its lower mark down to −11.1 eV, and can pull its centre too, which comes out at −4.84 eV, so neither is given as a value.", "Within 1.5 eV of the Fermi level the density of states, per eV and atom and averaged over about 0.1 eV, is highest (0.81) at +0.75 eV. Within 1.5 eV of the Fermi level it is lowest (0.30) at −0.95 eV.", "The remaining notes are on the crystal's structure and ground state.", "In its magnetic order, a distortion shifts atoms by up to 0.01 Å, which is averaged out in the structure that is given."]}, "run_times": {"this_property": ["Our DFT code, r²SCAN single point with density of states (24 atoms, 252 k-points, 1,092-point k-mesh for the density of states, spin-polarised): 96 s on 16 vCPUs (AMD EPYC)."]}}